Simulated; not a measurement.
{"formula": "Ni6Zn5Al", "space_group": "P2/m", "property": "optical response and colour of a metal", "method": {"name": "r²SCAN", "program": "dft", "known_error": "In our tests on 21 metals, its reflectance near 633 nm missed the measured one by 4 percentage points in the median, but by 19 to 28 in copper, TiN and AuAl₂, and in an earlier test by 38 in VN."}, "notes": ["The spectrum is that of independent particles, without local fields or spin–orbit coupling. The free electrons' damping isn't calculated, but taken as 0.1 eV. The transitions between bands are smeared by 0.1 eV, and their lifetimes, which would smooth peaks and dips, are left out.", "A reflectance is a flat surface's at normal incidence, and the colour is that of its mirror reflection in daylight. They and ε are means over polarisations. The film is free-standing and has that mean ε, and the sunlight is AM1.5G. The sphere is far smaller than the wavelength, and a value for a range is a mean over photon energy.", "The lowest plasmon is taken as the first energy at which ε₁ rises through zero with an ε₂ under 2, or under 5 if that zero is sharp. The strongest peak of energy loss can lie far higher. Over 8 eV ε₁ often grazes zero, so the plasmon can be many eV wide, and another zero could have counted. Its energy hasn't been tested against measurement."], "structure": {"cell": {"a": 4.191, "b": 5.367, "c": 6.258, "beta": 98.76}, "sites": [["Ni", "2i", 0, 0.2524, 0], ["Ni", "4o", 0.3401, 0.2507, 0.6692], ["Zn", "1d", 0.5, 0, 0], ["Zn", "2m", 0.1617, 0, 0.3337], ["Zn", "2n", 0.1617, 0.5, 0.3358], ["Al", "1e", 0.5, 0.5, 0]], "relaxed_in": "r²SCAN", "starting_structure": "a calculated one from the Alexandria database"}, "values": {"unscreened_plasma_energy_of_free_electrons_eV": 6.22, "least_unscreened_plasma_energy_over_polarisations_eV": 5.17, "polarisation_of_plasmon_and_onset": "in the direction in which the crystal conducts best", "lowest_plasmon_eV": 15.24, "interband_onset_eV": null, "reflectance_percent": {"450 nm": 43, "550 nm": 57, "633 nm": 63, "650 nm": 64}, "permittivity_at_633_nm": {"ε1": -8.8, "ε2": 14}, "interband_ε2": {"0.5 eV": 23, "0.75 eV": 20, "1 eV": 19, "1.25 eV": 19, "1.5 eV": 19, "2 eV": 13, "3 eV": 6.3, "5 eV": 7.2}, "plasmonic_quality_−ε1/ε2_at_633_nm": 0.62, "colour_CIELAB": {"L*": 80, "a*": 1, "b*": 14, "C*": 14}, "sunlight_absorbed_by_an_opaque_piece_percent": 37, "daylight_through_a_10_nm_film_percent": 37, "width_of_hyperbolic_range_eV": 0.0, "absorption_of_a_small_sphere_in_water_um2_per_um3": {"400 to 700 nm": 26, "700 to 1350 nm": 5.4}, "mean_interband_ε2_from_800_to_2500_nm": 20}, "ground_state": {"method": "r²SCAN", "program": "dft", "energy_above_hull_meV_per_atom": 0, "magnetic_order": "none"}, "notes_on_the_results": {"notes": ["The free electrons' plasma energy is 6.22 eV (7.8 at 38° from a, 5.3 at 30° from c and 5.2 along b). The plasmon is given for light polarised in the direction in which the crystal conducts best. That polarisation's ε₁ first rises through zero at 3.13 eV, but with an ε₂ of 5.9 that is too damped to count as a plasmon. The lowest zero that is sharp, or has little loss, is the plasmon at 15.24 eV.", "Up to 8 eV, the mean ε₂ of the transitions between bands has local peaks of 16 at 4.2 eV and 7.3 at 6.0 eV. For light polarised in the direction in which the crystal conducts best, the ε₂ of the transitions between bands is already over 1 at 0.3 eV, the lowest energy that is looked at, so no onset is given. A clear window, in which it stays under 1 just above the plasmon, is looked for only where the plasmon lies under 5 eV.", "At 633 nm, by axis, ε is −12 + 13i at 40° from a, −7.1 + 15i along b and −6.8 + 15i at 31° from c. Depending on the polarisation, the reflectance runs from 60 to 70%, a contrast of 10 points.", "Between 0.5 and 5 eV, a small sphere of it in water absorbs with its most prominent peak at 2.94 eV, where its cross-section for each volume is 38 μm² per μm³ and ε is −2.3 + 6.4i for the polarisation that absorbs most. By 5 eV that cross-section has risen further, to 74. The sphere's plasmon needs ε₁ near −3.5 and a small ε₂.", "From 3.85 eV to 4.35 eV, ε₁ is negative for one polarisation and positive for another, and that is the widest of several such stretches. But to count as hyperbolic it has to be larger in size than ε₂ in both, and no such range is 0.05 eV wide. Within that stretch it comes nearest at 4.20 eV, where ε is −4.0 + 11i at 40° from a and 6.6 + 16i along b."]}, "run_times": {"this_property": ["r²SCAN single point with independent-particle optics (12 atoms, 432 k-points, 216-point k-mesh for the optics, 164 bands, k·p interpolation between the k-points): 70 s on 16 vCPUs (AMD EPYC)."]}}